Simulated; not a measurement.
{"formula": "HgBeS2", "space_group": "I-42d", "property": "relaxed structure and formation energy", "method": {"name": "r²SCAN", "program": "dft", "known_error": "On compounds other than oxides and halides in our tests, it missed measured formation enthalpies by 0.06 eV per atom and volumes by 1.6% on average. Its competing phases and elements may have used any of our builds. Put on one zero, their energies agreed within 0.13 meV per atom in nine of ten, but about one magnetic run in fifty ended in another state."}, "notes": ["A learned potential took the relaxation's first steps, and DFT finished it. No distortion of lower symmetry was looked for, except any that an order of spins or orbitals brings, so the crystal may be unstable against one.", "The values with spin–orbit coupling rest on a further run, with no atom moved. All the others leave it out.", "The hull is built from a list of measured and predicted phases of these elements, in the same method. Most of those were relaxed by a learned potential and then loosely by DFT, which in a few left the potential's cell as it was.", "The formation energy is relative to solid Hg, hcp Be and orthorhombic S₈.", "Our list of phases has no other structure of this formula, so none was compared.", "The gap in r²SCAN is typically 20 to 30% too narrow, by our tests."], "values": {"formation_energy_eV_per_atom": -0.686, "energy_above_hull_meV_per_atom": 45, "cohesive_energy_eV_per_atom": 3.23, "band_gap_eV": 1.89, "gap_is_direct": true, "least_direct_gap_eV": 1.89, "density_g_per_cm3": 5.92, "volume_Å3_per_atom": 19.21, "magnetic_order": "none", "formation_energy_with_spin_orbit_eV_per_atom": -0.694, "band_gap_with_spin_orbit_eV": 1.88, "least_direct_gap_with_spin_orbit_eV": 1.88, "dimensions_of_bonding": 3, "is_polar": false, "nearest_neighbours_Å": {"Be–S": 2.12, "Hg–S": 2.56}, "neighbours": {"Hg": "4 S at 2.56 Å [HgS₄ tetrahedron, angles 104 to 120°]", "Be": "4 S at 2.12 Å [BeS₄ tetrahedron]", "S": "2 Be at 2.12 Å (124° apart) and 2 Hg at 2.56 Å"}, "shortest_distances_of_other_pairs_Å": {"Hg–Hg": 3.75, "Hg–Be": 3.75, "Be–Be": 3.75}, "lowest_mixture_of_other_formulas": [{"formula": "BeS", "space_group": "F-43m", "share_of_atoms": 0.5, "formation_energy_eV_per_atom": -1.222, "structure_is_from": "the Materials Project"}, {"formula": "HgS", "space_group": "P3_221", "share_of_atoms": 0.5, "formation_energy_eV_per_atom": -0.24, "structure_is_from": "the Materials Project"}], "energy_above_that_mixture_meV_per_atom": 45}, "structure": {"cell": {"a": 5.481, "c": 10.228}, "sites": [["Hg", "4a", 0, 0, 0], ["Be", "4b", 0, 0, 0.5], ["S", "8d", 0.3182, 0.25, 0.125]], "relaxed_in": "r²SCAN", "before_relaxation": {"source": "a calculated one from the Alexandria database", "space_group": "I-42d", "cell": {"a": 5.517, "c": 10.306}, "sites": [["Hg", "4a", 0, 0, 0], ["Be", "4b", 0, 0, 0.5], ["S", "8d", 0.3206, 0.25, 0.125]]}}, "notes_on_the_results": {"notes": ["Through its 4 S, Hg shares corners with 4 Hg (Hg–S–Hg 94°) and 8 Be. Through its 4 S, Be shares corners with 8 Hg and 4 Be (Be–S–Be 124°).", "No moments survive from a start with parallel spins.", "The band gap is direct, at Γ."]}, "run_times": {"relaxation_and_ground_state": ["The learned potential PET-MAD, first guess at the structure, which DFT may not use (8 atoms): 12 s on 4 vCPUs (Intel Xeon).", "r²SCAN single point, 3 runs (8 atoms): from 5 s (36 k-points) to 8 s (245 k-points) on 4 vCPUs, summing to 20 s.", "r²SCAN relaxation (8 atoms, 75 k-points, 4 steps): 6 s on 4 vCPUs (Intel Xeon 6975P-C).", "r²SCAN single point with band energies, 2 runs (8 atoms, 75 k-points): 3 s (bands at 3 k-points) and 8 s (bands at 61 k-points) on 4 vCPUs (AMD EPYC).", "r²SCAN+SOC single point with band energies (8 atoms, 36 k-points, bands at 9 k-points): 14 s on 4 vCPUs (AMD EPYC).", "Together these used 4.2 vCPU-minutes."]}}